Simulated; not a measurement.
{"formula": "LiScI4", "space_group": "C2/m", "property": "refractive index and optical absorption", "method": {"name": "r²SCAN with spin–orbit coupling, by independent particles, with the shift that would give HSE06's gap without the coupling, and without excitons, local fields or phonons", "program": "dft", "known_error": "In our tests it missed 15 measured gaps of compounds of Tl, Pb or Bi by 0.4 eV on average, mostly too low, and eight refractive indices were 4% too high."}, "notes": ["Each transition is smeared by 0.1 eV, which limits how well an onset is placed.", "Local fields would lower the index and the absorption most for light polarised perpendicular to its layers. In our tests on four layered semiconductors, that index less the one within the layers was 0.2 to 0.6 too high, so a large birefringence may be half the real one, and a small one many times too small or of the wrong sign.", "The onsets share the error of HSE06's gap. In our tests on 150 semiconductors to which it gave 1 to 4 eV, HSE06 missed the measured gap by 0.3 eV on average, and was up to about 1 eV too narrow in ionic ones.", "The remaining notes are on the crystal's structure and ground state.", "The gap of a halide in r²SCAN+rVV10 is typically 25 to 35% too narrow, by our tests.", "With spin–orbit coupling a gap in r²SCAN+rVV10 is usually too narrow, so it needn't be nearer the real one than the gap without."], "values": {"refractive_index_at_long_wavelengths": 2.18, "electronic_permittivity": 4.75, "refractive_index_at_589_nm": 2.34, "refractive_index_at_589_nm_by_polarisation": {"at 59° from c": 2.23, "along b": 2.37, "at 31° from a": 2.42}, "birefringence_at_long_wavelengths": 0.126, "birefringence_at_589_nm": 0.186, "abbe_number": null, "onset_of_direct_absorption_at_1_per_μm_eV": 2.34, "onset_above_band_gap_eV": 0.11, "onset_of_direct_absorption_at_10_per_μm_eV": 3.21, "direct_absorption_at_589_nm_per_μm": 0, "efficiency_of_an_ideal_solar_cell_0.5_μm_thick_by_direct_absorption_percent": 12.3}, "structure": {"cell": {"a": 15.391, "b": 4.155, "c": 7.219, "beta": 117.82}, "sites": [["Li", "2a", 0, 0, 0], ["Sc", "2d", 0, 0.5, 0.5], ["I", "4i", 0.1257, 0, 0.784], ["I", "4i", 0.3813, 0, 0.7043]], "relaxed_in": "r²SCAN+rVV10", "starting_structure": "a calculated one from the Alexandria database"}, "ground_state": {"method": "r²SCAN+rVV10", "program": "dft", "energy_above_hull_meV_per_atom": 11, "magnetic_order": "none"}, "notes_on_the_results": {"notes": ["Every transition is moved up by 0.71 eV, which without the coupling would make the least direct gap 2.56 eV, as in HSE06. The coupling narrows r²SCAN's least direct gap by 0.33 eV, to 1.52 eV, which the shift makes 2.23 eV. It narrows r²SCAN's band gap by 0.30 eV, and the same change turns the 2.54 eV in HSE06 into 2.23 eV.", "Some polarisation reaches 1 per μm at 2.26 eV, and at 3.04 eV all of them do, a spread of 0.79 eV. The first polarisation lies along b and the last along b, 0° apart. In between, the strongest absorption falls back to 0.94 per μm, at 3.00 eV.", "Up to 9 eV, the mean ε₂, smoothed by 0.1 eV, has peaks of 0.29 at 2.5 eV and 3.7 at 3.5 eV.", "The mean index rises by 0.1104 from 656 to 486 nm, for an Abbe number of 12.2, which doesn't count, since the crystal absorbs at or near those wavelengths.", "Sunlight (AM1.5G) offers 10.1 mA/cm² above the band gap of 2.23 eV, of which a film 500 nm thick on a mirror, with no reflection at its front, absorbs 7.0. With only the radiative loss of a perfect absorber with that gap, a film's efficiency would be 12.3%.", "Without the coupling, by the same functional and shift, absorption would reach 1 per μm at 2.56 eV, which is 0.02 eV above its band gap of 2.54 eV; the spread between polarisations would be 0.79 eV; the index at 589 nm would be 2.31; a film's efficiency would be 8.4%."]}, "run_times": {"this_property": ["r²SCAN single point, 2 runs (6 atoms): 6 s (48 k-points) and 13 s (200 k-points) on 4 vCPUs (Intel Xeon).", "r²SCAN single point with band energies, 4 runs (6 atoms, 48 k-points): from 5 s (bands at 22 k-points) to 9 s (bands at 92 k-points) on 4 vCPUs (Intel Xeon), summing to 26 s.", "HSE06 single point with band energies (6 atoms, 48 k-points, bands at 3 k-points): 11 s on 16 vCPUs (AMD EPYC).", "r²SCAN+SOC single point with band energies (6 atoms, 48 k-points, with a search for the band edges over many further k-points): 14 s on 16 vCPUs (Intel Xeon).", "r²SCAN+SOC single point with independent-particle optics (6 atoms, 80 k-points, 2,160-point k-mesh for the optics, 164 bands): 3.6 min on 16 vCPUs (AMD EPYC).", "r²SCAN single point with independent-particle optics (6 atoms, 80 k-points, 2,160-point k-mesh for the optics, 82 bands): 83 s on 16 vCPUs (Intel Xeon).", "r²SCAN single point with independent-particle optics (6 atoms, 80 k-points, 82 bands, k·p interpolation between the k-points): 81 s on 4 vCPUs (Intel Xeon).", "Together these used 95 vCPU-minutes."]}}